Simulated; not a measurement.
{"title": "HF breaking the last Zr–O back bond of (*O)ZrF₃, on α-cristobalite SiO₂(101) with 4.9 single silanols per nm² (after 2 HF)", "sort": "cleavage of the last back bond", "process": "chemical etching, by neutral molecules or atoms in a vacuum, with no ions, light or solvent", "equation": "(*O)ZrF₃ + HF(g) → *OH + ZrF₄(g)", "notation": "A star marks an atom that is bound to the rest of the solid, a dot a dangling bond, and (g) one molecule or atom in the gas.", "surface": "α-cristobalite SiO₂(101) with 4.9 single silanols per nm². Zr took the place of the reacting Si atom. On the reacting Zr atom, F took the place of OH. The surface had already been through (*O)₃ZrF + HF(g) → (*O)₂ZrF₂···*OH. Then came (*O)₂ZrF₂ + HF(g) → (*O)ZrF₃···*OH. Each earlier step gave the lowest such product that a search found, whatever its barrier. The reacting atom also has a dative bond to *OH, which the step's equation leaves out. The reacting atom also has a dative bond to *OH, which the step's equation leaves out.", "molecules": ["HF, hydrogen fluoride"], "series": [{"series": "A molecule breaks one of a surface atom's bonds (the proton's relay: none; the surface: α-cristobalite SiO₂(101) with 4.9 single silanols per nm²; the site: 1; the bond: to *O (a back bond); the atom's end groups: F₃; the atom's bonds to the solid: 1; the earlier steps: 2 × HF; the reacting element: Zr)", "what_changes": "the etchant", "here": "HF"}, {"series": "A molecule breaks one of a surface atom's bonds (the etchant: HF; the surface: α-cristobalite SiO₂(101) with 4.9 single silanols per nm²; the site: 1; the bond: to *O (a back bond); the atom's end groups: F₃; the atom's bonds to the solid: 1; the earlier steps: 2 × HF; the reacting element: Zr)", "what_changes": "the proton's relay", "here": "none"}, {"series": "A molecule breaks one of a surface atom's bonds (the etchant: HF; the proton's relay: none; the surface: α-cristobalite SiO₂(101) with 4.9 single silanols per nm²; the site: 1; the bond: to *O (a back bond); the atom's end groups: F₃; the atom's bonds to the solid: 1; the earlier steps: 2 × HF)", "what_changes": "the reacting element", "here": "Zr"}, {"series": "A molecule breaks one of a surface atom's bonds (the etchant: HF; the proton's relay: none; the surface: α-cristobalite SiO₂(101) with 4.9 single silanols per nm²; the site: 1; the atom's end groups at first: F; the reacting element: Zr; the kind of bond: one to the solid; the earlier steps' gas: HF)", "what_changes": "the number of earlier steps on that atom", "here": "2, (*O)ZrF₃, bond to *O (a back bond)"}], "method": {"slab": "The slab was cut from the bulk crystal, with two sheets of tetrahedra. Its lowest layers are held at the bulk's places, and their cut bonds are capped with H. Its top was annealed with the learned potential PET-MAD-S 1.6, and r²SCAN+rVV10 then chose among several forms. For this record DFT relaxed all but the 40 held atoms of the slab's 115 (ZrSi₃₁H₁₇O₆₃F₃), in a periodic cell of 12.86 by 12.86 Å at 99° (1.63 nm²) that is 25 Å high. The cell's sides and the held atoms' places were set beforehand, with our DFT code, another plane-wave PAW code.", "dft": "Plane-wave PAW DFT in VASP 6.6.1, with a cutoff of 500 eV, the Γ point alone, Gaussian smearing of 0.01 eV and a dipole correction. Each gas is one molecule in a box, at the same cutoff. The PAW datasets are VASP's F_GW_new, H_GW, O_GW_new, Si and Zr_sv_GW, whose projectors are applied in real space on slabs. Structures were converged on r²SCAN+rVV10's own forces, to 0.03 eV/Å unless a doubt says otherwise, by our optimiser, in which a learned potential only chooses the next point. Each energy is then a single point from a fresh start, with its total moment held at a whole number. Where a closed shell on a slab had orbitals that polarise easily, or a narrow gap, a start with opposed moments was tried too, and a triplet if that won, if the gap was narrow or, in r²SCAN+rVV10, if one atom had filled and empty levels close together. A molecule with a small gap was tried at other total moments. Other methods began from r²SCAN+rVV10's moments, and on a slab kept an open shell's total. The lowest state is given, and that search can miss a lower one. The values in HSE06-D3(BJ), rev-vdW-DF2 and RPBE are such single points on r²SCAN+rVV10's structures, and not those methods' own minima or saddles. RPBE has no dispersion term, so can put a state that dispersion binds, as it does a large adsorbed molecule, far too high. Short launches in RPBE start each run, seed its spins, and print the charges of r²SCAN+rVV10's orbitals, which they then hold still. Their energies and forces, of which VASP can warn, aren't used. HSE06's exact exchange is on VASP's coarser grid (PRECFOCK = Fast), which by an estimate puts about 1% of such cases off by 0.02 to 0.05 eV, or over 10% of a small value.", "search": "Paths were searched with the potential PET-MAD (PET-MAD-S 1.6, learned from r²SCAN without spin), with D3(BJ) added. From 1 choice of reacting atoms it relaxed 155 poses with the bonds half made, tried to climb from 12 of them to saddles, and drove the bonds from 16 other starts, and found 17 paths, repeats included. 9 of the lowest paths were then tried in DFT. The record gives one that runs downhill from the gas if there is one, and otherwise the lowest, preferring those without side reactions. Each saddle has a negative curvature in DFT, and was followed down on both sides. A lower path, or another reaction altogether, may exist. Any barrier between the gas and the path's start wasn't searched for in DFT. Beside those counts, a second search from 23 new starts, with another learned potential, offered DFT two further paths. The lowest product was also sought by a second search, from new starts. Adsorbed forms were then sought again, by 272 relaxations on PET-MAD, this time also keeping those in which a proton passes to a base. DFT relaxed 1 of the new forms, which gave the adsorbed complex. That further search for adsorbed forms also began on O atoms within 5.8 Å of the reacting atom, as it did in only a few like steps.", "clusters": "A value “on a cluster” is the slab's in HSE06-D3(BJ), plus the named method's less HSE06-D3(BJ)'s on H14F4O5Si4Zr, which is cut from each structure around the reacting atoms, with H on its 10 cut bonds. A gas is its own cluster. Those runs are PySCF's, all-electron and scalar-relativistic (X2C), with density fitting and no counterpoise correction. The functionals are in x2c-TZVPPall with added diffuse functions, and the VV10 and rVV10 terms are evaluated on densities that were converged without them. Whatever the cluster leaves out, such as most of a molecule's binding by dispersion, stays the hybrid's. As a test of the cut, the change from r²SCAN+rVV10 to HSE06-D3(BJ) in the reaction energy differs by 0.12 eV between cluster and slab, or 13% of that value. In six steps of deposition, ωB97M-V's values on a cluster lay a mean 0.07 eV (6%) from its values on the whole slab in our DFT code, mostly binding more, and 0.19 eV (25%) for one adsorption.", "zero_point_terms": "They are harmonic, from the vibrations of 14 atoms at and around the reacting bonds, with all the others held. DFT's are from central differences of 0.03 Å, which soften the turning of an X–H, so that a free H₂'s or HF's reads up to about 200i cm⁻¹. "}, "known_errors": ["Where 17 saddles from the same search were set against experiments, mostly for small molecules on silicon and metals, r²SCAN+rVV10's energy from the gas was off by 0.38 eV on average (70% of their mean size), and too low in 16. Against seven measured activation energies of eliminations from silanes, halodisilanes and germanes in the gas, r²SCAN+rVV10 with zero-point terms was off by 0.18 eV on average (8%), and missed our mark on the changes between like reactions (0.28 eV off, or about 100% of their mean size). On those molecules ωB97M-V (7%) and CCSD(T) (5%) met our marks. The highest step of one atom's removal didn't predict the measured activation energies of eight whole etches of Si and SiO₂, and missed our mark. Three of those, all by halogens or their atoms, had a stage for which no path to a stable product was found, and the other five were off by 0.8 eV on average (about 80%). These checks, and any counts of repeated searches, are from calculations in our DFT code, another code. The quickest 26 of 28 steps that were searched afresh in both codes had the same sort of outcome, though in one a search found only a part of the path. Their r²SCAN+rVV10 barriers and other energies differed by a mean 0.018 eV (under 2%), and by at most 0.05 eV but for two reaction energies (0.13 and 0.28 eV), whose searches probably found different products. The other 2 weren't compared.", "In a random 44 steps with a whole barrier, a harder search from another seed moved that by a mean 0.04 eV (3%), and lowered no highest saddle by over 0.05 eV, but in two it found only a barrier 0.3 or 0.5 eV (5 or 48%) higher. Of eight with a partial or stray path, it lowered one by 1.05 eV (75% of those barriers' mean). Of 11 with no barrier, it gave a saddle in one. ", "Energies are electronic ones, extrapolated to no smearing, with no zero-point, thermal or entropy terms and no spin–orbit coupling. They hold for this slab and coverage, and the slab's size wasn't varied for this case.", "A lower adsorbed form may still lie nearby. ", "A surface that earlier steps prepared may not be in its lowest form. "], "doubts": ["Some of these results are doubtful; see the notes after them."], "reacting_bonds": {"mechanism_searched": "The reacting Zr atom gains F, and the O atom from which it parts gains H.", "site_and_mechanism": "directly", "bonds_to_form": ["Zr81–F116", "O85–H117"], "bonds_to_break": ["F116–H117", "Zr81–O85"], "bonds_free_to_break_or_stay": ["Zr81–O78", "Zr81–O57"]}, "outcome": "Three saddles were found on the path. The step's largest rise is from intermediate 6 to the products apart.", "values": [{"quantity": "barrier", "definition": "The energy of saddle 3 less that of the adsorbed complex. It's the path's largest rise from a minimum to a later saddle. The path itself starts 0.11 eV above the latter, and no barrier between those two was calculated.", "eV": {"r²SCAN+rVV10": 0.76, "HSE06-D3(BJ)": 0.86, "rev-vdW-DF2": 0.81, "RPBE": 0.94, "ωB97M-V on a cluster": null}, "agreement": "The slab's 3 methods with dispersion span 0.10 eV, or 13% of r²SCAN+rVV10's value.", "zero_point_term_to_add_eV": {"r²SCAN+rVV10": 0.01}}, {"quantity": "saddle's energy from the gas", "definition": "The energy of saddle 3 less that of the reactants apart. It's negative where the saddle lies below the gas's level.", "eV": {"r²SCAN+rVV10": 0.04, "HSE06-D3(BJ)": 0.21, "rev-vdW-DF2": 0.17, "RPBE": 0.59, "ωB97M-V on a cluster": 0.21}, "agreement": "The slab's 3 methods with dispersion agree on the sign, and span 0.17 eV. RPBE, without dispersion, has the same sign as r²SCAN+rVV10.", "zero_point_term_to_add_eV": {"r²SCAN+rVV10": 0.09}}, {"quantity": "reverse barrier", "definition": "The energy of saddle 3 less that of intermediate 6. It's the largest such rise on the way back from the path's end. Each method takes its own largest such value, among the sound states that it calculated, so in RPBE it's from the path's end to saddle 3.", "eV": {"r²SCAN+rVV10": 0.89, "HSE06-D3(BJ)": 0.9, "rev-vdW-DF2": 0.93, "RPBE": 1.02, "ωB97M-V on a cluster": 0.95}, "agreement": "The slab's 3 methods with dispersion span 0.04 eV, or 4% of r²SCAN+rVV10's value.", "zero_point_term_to_add_eV": {"r²SCAN+rVV10": 0.0}}, {"quantity": "largest rise", "definition": "Each method's own largest rise from one state to a later one, between the reactants and the products, among the states that it calculated. In r²SCAN+rVV10 it's from intermediate 6 to the products apart.", "eV": {"r²SCAN+rVV10": 1.76, "HSE06-D3(BJ)": 1.64, "rev-vdW-DF2": 1.45, "RPBE": 0.94, "ωB97M-V on a cluster": 1.81}, "agreement": "The slab's 3 methods with dispersion span 0.31 eV, or 18% of r²SCAN+rVV10's value.", "zero_point_term_to_add_eV": {"r²SCAN+rVV10": -0.05}}, {"quantity": "adsorption energy", "definition": "The energy of the adsorbed complex less that of the reactants apart. It's negative where the gas binds, before it reacts. Only places near the reacting sites were searched.", "eV": {"r²SCAN+rVV10": -0.72, "HSE06-D3(BJ)": -0.65, "rev-vdW-DF2": -0.65, "RPBE": -0.35, "ωB97M-V on a cluster": null}, "agreement": "The slab's 3 methods with dispersion agree on the sign, and span 0.07 eV, or 10% of r²SCAN+rVV10's value. RPBE, without dispersion, has the same sign as r²SCAN+rVV10.", "zero_point_term_to_add_eV": {"r²SCAN+rVV10": 0.08}}, {"quantity": "reaction energy", "definition": "The energy of the products apart less that of the reactants apart. It's negative where the step releases energy. The surface after was relaxed from this path's end, and may not be in its lowest form.", "eV": {"r²SCAN+rVV10": 0.9, "HSE06-D3(BJ)": 0.95, "rev-vdW-DF2": 0.69, "RPBE": -0.19, "ωB97M-V on a cluster": 1.08}, "agreement": "The slab's 3 methods with dispersion agree on the sign, and span 0.26 eV, or 29% of r²SCAN+rVV10's value. RPBE, without dispersion, has the opposite sign to r²SCAN+rVV10.", "zero_point_term_to_add_eV": {"r²SCAN+rVV10": 0.04}}, {"quantity": "reaction energy to the lowest product found", "definition": "The same equation's energy, to the lowest product of a separate search over sites and conformers, which a learned potential proposed and DFT relaxed. No path to that product was calculated. This case's series take this value. Its route or site: directly. In it O57 is bonded to H113 and Si53; O78 is bonded to H115 and Si54; O85 is bonded to H117 and Si61; H117 is bonded to O85.", "eV": {"r²SCAN+rVV10": 0.79, "HSE06-D3(BJ)": 0.84, "rev-vdW-DF2": 0.58, "RPBE": -0.23}, "agreement": "The slab's 3 methods with dispersion agree on the sign, and span 0.26 eV, or 33% of r²SCAN+rVV10's value. RPBE, without dispersion, has the opposite sign to r²SCAN+rVV10."}, {"quantity": "reaction energy before anything leaves", "definition": "The energy of the path's end less that of the reactants apart.", "eV": {"r²SCAN+rVV10": -0.82, "HSE06-D3(BJ)": -0.67, "rev-vdW-DF2": -0.73, "RPBE": -0.43, "ωB97M-V on a cluster": -0.7}, "agreement": "The slab's 3 methods with dispersion agree on the sign, and span 0.15 eV, or 18% of r²SCAN+rVV10's value. RPBE, without dispersion, has the same sign as r²SCAN+rVV10.", "zero_point_term_to_add_eV": {"r²SCAN+rVV10": 0.1}}, {"quantity": "desorption energy of what leaves", "definition": "The energy of the products apart less that of the path's end. It includes the surface's relaxation afterwards, and no barrier to it was searched for.", "eV": {"r²SCAN+rVV10": 1.72, "HSE06-D3(BJ)": 1.62, "rev-vdW-DF2": 1.42, "RPBE": 0.24, "ωB97M-V on a cluster": 1.78}, "agreement": "The slab's 3 methods with dispersion agree on the sign, and span 0.30 eV, or 17% of r²SCAN+rVV10's value. RPBE, without dispersion, has the same sign as r²SCAN+rVV10.", "zero_point_term_to_add_eV": {"r²SCAN+rVV10": -0.06}}], "rate_constants": {"about": "log₁₀ of rates in s⁻¹ over one saddle at one site, by harmonic transition-state theory. Each takes its method's energies, and r²SCAN+rVV10's quantum vibrations of the atoms that the zero-point terms cover, with those under 50 cm⁻¹ raised to that. The spread is that of the methods with dispersion. It isn't the whole error, since tunnelling, other paths, anharmonic motion and the other atoms' entropy are left out. None is given where a barrier is too low for the theory, or from a molecule that the method binds by under 3kT. They haven't been checked against measurements, and aren't rates of growth or etching.", "tables": [{"of": "From the gas over saddle 3. It's for a free site and an ideal gas at 1 Torr, and holds while adsorbed molecules mostly desorb again. None is given where they would mostly fill the site. The products lie above this saddle, so the whole step can be far slower.", "rates": [{"celsius": 250, "log10_per_second": {"r²SCAN+rVV10": 1.1, "HSE06-D3(BJ)": -0.6, "rev-vdW-DF2": -0.2, "RPBE": -4.2, "ωB97M-V on a cluster": -0.6}, "spread_in_decades": 1.7}, {"celsius": 600, "log10_per_second": {"r²SCAN+rVV10": 1.5, "HSE06-D3(BJ)": 0.5, "rev-vdW-DF2": 0.7, "RPBE": -1.7, "ωB97M-V on a cluster": 0.5}, "spread_in_decades": 1.0}]}, {"of": "From the adsorbed complex over saddle 3. The molecule can desorb instead, so this doesn't rank gases by how readily they react. The products lie above this saddle, so the whole step can be far slower.", "rates": [{"celsius": 25, "log10_per_second": {"r²SCAN+rVV10": -0.8, "HSE06-D3(BJ)": -2.5, "rev-vdW-DF2": -1.8, "RPBE": -3.9}, "spread_in_decades": 1.7}, {"celsius": 250, "log10_per_second": {"r²SCAN+rVV10": 4.8, "HSE06-D3(BJ)": 3.8, "rev-vdW-DF2": 4.2, "RPBE": 3.0}, "spread_in_decades": 1.0}, {"celsius": 600, "log10_per_second": {"r²SCAN+rVV10": 7.7, "HSE06-D3(BJ)": 7.1, "rev-vdW-DF2": 7.3, "RPBE": 6.6}, "spread_in_decades": 0.6}]}, {"of": "Backwards from intermediate 6 over saddle 3. The molecule can desorb instead, so this doesn't rank gases by how readily they react.", "rates": [{"celsius": 25, "log10_per_second": {"r²SCAN+rVV10": -2.8, "HSE06-D3(BJ)": -2.9, "rev-vdW-DF2": -3.4, "RPBE": -4.4, "ωB97M-V on a cluster": -3.7}, "spread_in_decades": 0.9}, {"celsius": 250, "log10_per_second": {"r²SCAN+rVV10": 3.7, "HSE06-D3(BJ)": 3.6, "rev-vdW-DF2": 3.3, "RPBE": 2.7, "ωB97M-V on a cluster": 3.2}, "spread_in_decades": 0.5}, {"celsius": 600, "log10_per_second": {"r²SCAN+rVV10": 7.1, "HSE06-D3(BJ)": 7.1, "rev-vdW-DF2": 6.9, "RPBE": null, "ωB97M-V on a cluster": 6.8}, "spread_in_decades": 0.3}]}]}, "notes": ["Where two minima follow each other on the path, the saddle between them wasn't located. They can differ in conformation or in bonding.", "The first search's path had its top at +0.04 eV from the reactants apart in r²SCAN+rVV10, and a saddle at which none of the step's bonds was clearly changing. So the search was repeated from another seed. That gave a path whose saddles and end reach +0.04 eV, and whose reaction energy, with any further reactions, is +0.91 eV. It was less sound or not clearly better, so this record gives the first. The first's reaction energy is +0.91 eV.", "ωB97M-V on a cluster gave no energy for the adsorbed complex. That calculation wasn't run."], "states": {"about": "All of these are r²SCAN+rVV10's, unless a key names another method. An atom's number is its place in the cell, and a bonded neighbour is any atom within about 1.3 times the sum of the covalent radii, which at a saddle can be a mere contact. Energies count from the surface before the step, with any arriving gas far away. An imaginary wavenumber is from DFT's curvature along a direction that the optimiser's model gave, so its size is roughly a lower limit. Stiff vibrations are the harmonic ones above 1300 cm⁻¹, of the atoms around the reacting bonds alone. A slab's gap and edges are those of the whole thin slab at its k-points, surface states and underside included, so they aren't the material's own. Where a molecule has no bound empty level, its LUMO is a state of its box. The dipole is the whole cell's, and is positive where its positive end is on top. Bader's charges are from VASP's smooth valence density, in basins that critic2 found, and in tests lay up to 0.23 e from those of our DFT code (about 6% of Si's, and 10% of H's). ", "in_order": [{"state": "the surface before the step", "is": "a minimum", "lengths_Å": {"Zr81–O85": 2.0, "Zr81–O78": 2.4, "Zr81–O57": 2.39}, "stiff_vibrations_per_cm": [3644, 3645], "bonded_neighbours_Å": {"O57": "H113 0.97, Si53 1.67, Zr81 2.39", "O78": "H115 0.97, Si54 1.66, Zr81 2.40", "Zr81": "F111 1.90, F114 1.92, F112 2.01, O85 2.00, O57 2.39, O78 2.40", "O85": "Si61 1.60, Zr81 2.00"}, "bader_charges_e": {"O57": -1.47, "O78": -1.5, "Zr81": 2.77, "O85": -1.48}, "gap_eV": {"r²SCAN+rVV10": 6.35, "HSE06-D3(BJ)": 7.63}, "band_edges_from_the_vacuum_eV": {"r²SCAN+rVV10": {"highest_filled": -8.51, "lowest_empty": -2.16}, "HSE06-D3(BJ)": {"highest_filled": -9.45, "lowest_empty": -1.83}}, "dipole_e_Å": -0.6, "angles_deg": {"Zr81–O85–Si61": 158}}, {"state": "the arriving gas", "is": "a molecule of HF", "lengths_Å": {"F116–H117": 0.92}, "stiff_vibrations_per_cm": [4055], "bonded_neighbours_Å": {"F116": "H117 0.92", "H117": "F116 0.92"}, "bader_charges_e": {"F116": -0.77, "H117": 0.77}, "homo_lumo_gap_eV": {"r²SCAN+rVV10": 9.72, "HSE06-D3(BJ)": 10.73}}, {"state": "the adsorbed complex", "is": "a minimum off the path, the lowest that was found with the gas whole, which may lie at another site", "energy_eV": -0.72, "lengths_Å": {"F116–H117": 0.98, "H117–O98": 1.53, "F116–H108": 1.75}, "stiff_vibrations_per_cm": [2967, 3641, 3662], "bonded_neighbours_Å": {"O98": "H102 0.98, Si74 1.65", "H108": "O105 0.97", "F116": "H117 0.98", "H117": "F116 0.98"}, "bader_charges_e": {"O98": -1.48, "H108": 0.71, "F116": -0.83, "H117": 0.79, "sum over the atoms from the gas": -0.04}, "gap_eV": {"r²SCAN+rVV10": 6.4, "HSE06-D3(BJ)": 7.64}, "dipole_e_Å": -0.68}, {"state": "the path's start", "is": "a minimum", "energy_eV": -0.61, "lengths_Å": {"Zr81–F116": 4.03, "O85–H117": 3.09, "F116–H117": 0.95, "Zr81–O85": 1.98, "Zr81–O78": 2.34, "Zr81–O57": 2.37}, "stiff_vibrations_per_cm": [3496, 3623, 3632], "bonded_neighbours_Å": {"O57": "H113 0.97, Si53 1.67, Zr81 2.37", "O78": "H115 0.97, Si54 1.67, Zr81 2.34", "Zr81": "F114 1.91, F111 1.95, F112 1.99, O85 1.98, O78 2.34, O57 2.37", "O85": "Si61 1.60, Zr81 1.98", "F116": "H117 0.95", "H117": "F116 0.95"}, "bader_charges_e": {"O57": -1.47, "O78": -1.5, "Zr81": 2.78, "O85": -1.47, "F116": -0.82, "H117": 0.8, "sum over the atoms from the gas": -0.02}, "gap_eV": {"r²SCAN+rVV10": 5.95, "HSE06-D3(BJ)": 7.27}, "dipole_e_Å": -0.58}, {"state": "intermediate 1", "is": "a minimum", "energy_eV": -0.42, "lengths_Å": {"Zr81–F116": 3.7, "O85–H117": 1.65, "F116–H117": 0.96, "Zr81–O85": 2.06, "Zr81–O78": 2.36, "Zr81–O57": 2.35}}, {"state": "saddle 1", "is": "a saddle", "energy_eV": -0.23, "lengths_Å": {"Zr81–F116": 3.02, "O85–H117": 1.72, "F116–H117": 0.94, "Zr81–O85": 2.05, "Zr81–O78": 2.37, "Zr81–O57": 2.38}, "angles_deg": {"H117–F116–Zr81": 62, "O85–Zr81–F116": 57, "O78–Zr81–F116": 112, "O57–Zr81–F116": 131, "F116–H117–O85": 149, "Zr81–O85–H117": 91}, "stiff_vibrations_per_cm": [3585, 3640, 3648], "bonded_neighbours_Å": {"O57": "H113 0.97, Si53 1.67, Zr81 2.38", "O78": "H115 0.97, Si54 1.66, Zr81 2.37", "Zr81": "F111 1.90, F114 1.91, F112 1.99, O85 2.05, O78 2.37, O57 2.38", "O85": "Si61 1.61, Zr81 2.05", "F116": "H117 0.94", "H117": "F116 0.94"}, "bader_charges_e": {"O57": -1.48, "O78": -1.49, "Zr81": 2.78, "O85": -1.5, "F116": -0.82, "H117": 0.78}, "gap_eV": {"r²SCAN+rVV10": 6.23, "HSE06-D3(BJ)": 7.55}, "dipole_e_Å": -0.71}, {"state": "intermediate 2", "is": "a minimum", "energy_eV": -0.45, "lengths_Å": {"Zr81–F116": 2.39, "O85–H117": 1.65, "F116–H117": 0.97, "Zr81–O85": 2.11, "Zr81–O78": 2.32, "Zr81–O57": 2.39}}, {"state": "intermediate 3", "is": "a minimum", "energy_eV": -0.34, "lengths_Å": {"Zr81–F116": 2.37, "O85–H117": 1.63, "F116–H117": 0.97, "Zr81–O85": 2.1, "Zr81–O78": 2.33, "Zr81–O57": 2.38}}, {"state": "saddle 2", "is": "a saddle", "energy_eV": -0.29, "lengths_Å": {"Zr81–F116": 2.18, "O85–H117": 1.22, "F116–H117": 1.14, "Zr81–O85": 2.21, "Zr81–O78": 2.33, "Zr81–O57": 2.37}, "angles_deg": {"H117–F116–Zr81": 78, "O85–Zr81–F116": 62, "O78–Zr81–F116": 128, "O57–Zr81–F116": 117, "F116–H117–O85": 145, "Zr81–O85–H117": 75}, "imaginary_wavenumber_per_cm": 291, "stiff_vibrations_per_cm": [1756, 3636, 3683], "bonded_neighbours_Å": {"O57": "H113 0.97, Si53 1.67, Zr81 2.37", "O78": "H115 0.97, Si54 1.67, Zr81 2.33", "Zr81": "F114 1.92, F112 1.95, F111 1.96, F116 2.18, O85 2.21, O78 2.33, O57 2.37", "O85": "H117 1.22, Si61 1.62, Zr81 2.21", "F116": "H117 1.14, Zr81 2.18", "H117": "F116 1.14, O85 1.22"}, "bader_charges_e": {"O57": -1.48, "O78": -1.49, "Zr81": 2.81, "O85": -1.5, "F116": -0.74, "H117": 0.69}, "gap_eV": {"r²SCAN+rVV10": 6.16, "HSE06-D3(BJ)": 7.48}, "dipole_e_Å": -0.61}, {"state": "intermediate 4", "is": "a minimum", "energy_eV": -0.45, "lengths_Å": {"Zr81–F116": 1.96, "O85–H117": 0.98, "F116–H117": 1.8, "Zr81–O85": 2.33, "Zr81–O78": 2.37, "Zr81–O57": 2.35}}, {"state": "intermediate 5", "is": "a minimum", "energy_eV": -0.52, "lengths_Å": {"Zr81–F116": 1.91, "O85–H117": 0.98, "F116–H117": 2.78, "Zr81–O85": 2.39, "Zr81–O78": 2.27, "Zr81–O57": 2.49}}, {"state": "saddle 3", "is": "a saddle", "energy_eV": 0.04, "lengths_Å": {"Zr81–F116": 1.89, "O85–H117": 0.98, "F116–H117": 3.64, "Zr81–O85": 3.3, "Zr81–O78": 2.32, "Zr81–O57": 2.8}, "angles_deg": {"H117–F116–Zr81": 50, "O85–Zr81–F116": 108, "O78–Zr81–F116": 135, "O57–Zr81–F116": 153, "F116–H117–O85": 124, "Zr81–O85–H117": 53}, "stiff_vibrations_per_cm": [3250, 3361, 3741], "bonded_neighbours_Å": {"O57": "H113 0.97, Si53 1.65", "O78": "H115 0.99, Si54 1.68, Zr81 2.32", "Zr81": "F116 1.89, F112 1.91, F111 1.96, F114 2.02, O78 2.32", "O85": "H117 0.98, Si61 1.62", "F116": "Zr81 1.89", "H117": "O85 0.98"}, "bader_charges_e": {"O57": -1.46, "O78": -1.52, "Zr81": 2.78, "O85": -1.5, "F116": -0.65, "H117": 0.7}, "gap_eV": {"r²SCAN+rVV10": 5.54, "HSE06-D3(BJ)": 6.88}, "dipole_e_Å": -0.66}, {"state": "intermediate 6", "is": "a minimum", "energy_eV": -0.86, "lengths_Å": {"Zr81–F116": 1.89, "O85–H117": 0.97, "F116–H117": 4.64, "Zr81–O85": 3.73, "Zr81–O78": 2.44, "Zr81–O57": 3.89}, "stiff_vibrations_per_cm": [3168, 3634, 3727], "bonded_neighbours_Å": {"O57": "H113 0.97, Si53 1.62", "O78": "H115 1.00, Si54 1.66, Zr81 2.44", "Zr81": "F116 1.89, F111 1.94, F112 1.96, F114 1.98, O98 2.33, O78 2.44", "O85": "H117 0.97, Si61 1.62", "F116": "Zr81 1.89", "H117": "O85 0.97"}, "bader_charges_e": {"O57": -1.46, "O78": -1.52, "Zr81": 2.8, "O85": -1.51, "F116": -0.67, "H117": 0.73}, "gap_eV": {"r²SCAN+rVV10": 5.91, "HSE06-D3(BJ)": 7.24}, "dipole_e_Å": -0.55, "other_bonds_since_the_reactants": "Zr81–O98 formed"}, {"state": "the path's end", "is": "a minimum", "energy_eV": -0.82, "lengths_Å": {"Zr81–F116": 1.89, "O85–H117": 0.97, "F116–H117": 4.61, "Zr81–O85": 3.79, "Zr81–O78": 2.49, "Zr81–O57": 3.84}, "stiff_vibrations_per_cm": [3351, 3590, 3651], "bonded_neighbours_Å": {"O57": "H113 0.97, Si53 1.61", "O78": "H115 0.99, Si54 1.67, Zr81 2.49", "Zr81": "F116 1.89, F111 1.94, F112 1.95, F114 1.98, O98 2.33, O78 2.49", "O85": "H117 0.97, Si61 1.64", "F116": "Zr81 1.89", "H117": "O85 0.97"}, "bader_charges_e": {"O57": -1.51, "O78": -1.52, "Zr81": 2.79, "O85": -1.51, "F116": -0.67, "H117": 0.73}, "gap_eV": {"r²SCAN+rVV10": 5.82, "HSE06-D3(BJ)": 7.15}, "dipole_e_Å": -0.47, "other_bonds_since_the_reactants": "Zr81–O98 formed"}, {"state": "the surface after the step", "is": "a minimum", "lengths_Å": {"O85–H117": 0.96}, "stiff_vibrations_per_cm": [3652, 3694, 3826], "bonded_neighbours_Å": {"O57": "H113 0.97, Si53 1.62", "O78": "H115 0.97, Si54 1.62", "O85": "H117 0.96, Si61 1.65", "H117": "O85 0.96"}, "bader_charges_e": {"O57": -1.48, "O78": -1.52, "O85": -1.46, "H117": 0.68}, "gap_eV": {"r²SCAN+rVV10": 6.47, "HSE06-D3(BJ)": 7.45}, "band_edges_from_the_vacuum_eV": {"r²SCAN+rVV10": {"highest_filled": -7.86, "lowest_empty": -1.39}, "HSE06-D3(BJ)": {"highest_filled": -8.79, "lowest_empty": -1.34}}, "dipole_e_Å": 0.15}, {"state": "the leaving gas", "is": "a molecule of ZrF₄", "lengths_Å": {"Zr81–F116": 1.9}, "bonded_neighbours_Å": {"Zr81": "F114 1.90, F111 1.90, F112 1.90, F116 1.90", "F116": "Zr81 1.90"}, "bader_charges_e": {"Zr81": 2.74, "F116": -0.69}, "homo_lumo_gap_eV": {"r²SCAN+rVV10": 8.59, "HSE06-D3(BJ)": 10.1}}]}, "structures": {"about": "Positions in Å of the reacting groups and the atoms that hold them, with the vacuum along +z. The minima and saddles are r²SCAN+rVV10's. The slab is periodic in its plane, so two bonded atoms may be printed a cell apart.", "the path's start": "Si53 6.36 9.92 11.32; Si54 2.56 13.17 11.32; O57 5.45 11.28 11.65; Si61 7.46 14.11 11.79; O78 3.82 13.39 12.39; Zr81 5.28 12.23 13.81; O85 6.48 13.54 12.92; O98 1.33 11.04 14.01; F111 6.73 11.60 14.96; F112 4.24 10.54 13.95; H113 5.60 11.99 11.01; F114 4.27 13.26 15.07; H115 4.24 14.27 12.35; F116 9.14 12.42 14.96; H117 8.25 12.09 15.01", "saddle 1": "Si53 6.39 9.93 11.32; Si54 2.58 13.18 11.33; O57 5.49 11.29 11.68; Si61 7.46 14.12 11.80; O78 3.85 13.40 12.38; Zr81 5.26 12.20 13.87; O85 6.50 13.57 12.97; O98 1.23 11.02 14.01; F111 6.54 11.19 14.84; F112 4.02 10.65 13.83; H113 5.61 12.01 11.03; F114 4.19 13.21 15.10; H115 4.27 14.28 12.34; F116 7.06 14.05 15.44; H117 7.05 14.14 14.50", "saddle 2": "Si53 6.44 9.95 11.35; Si54 2.60 13.17 11.33; O57 5.47 11.26 11.73; Si61 7.51 14.13 11.80; O78 3.91 13.41 12.34; Zr81 5.11 12.16 13.89; O85 6.54 13.56 12.96; O98 0.84 11.02 13.91; F111 5.79 10.41 14.46; F112 3.43 11.16 13.81; H113 5.51 11.97 11.07; F114 4.22 13.36 15.10; H115 4.34 14.28 12.27; F116 6.87 12.75 15.03; H117 7.00 13.34 14.06", "saddle 3": "Si53 6.34 9.93 11.35; Si54 2.66 13.15 11.41; O57 5.26 11.11 11.74; Si61 7.56 14.31 11.76; O78 3.95 13.32 12.47; Zr81 4.27 11.87 14.25; O85 6.44 13.94 12.86; O98 0.81 10.79 14.00; F111 6.23 11.95 14.30; F112 3.84 10.01 14.18; H113 5.42 11.94 11.26; F114 2.49 12.77 14.54; H115 4.78 13.85 12.35; F116 4.40 12.07 16.12; H117 6.64 13.20 13.48", "the path's end": "Si53 6.20 9.96 11.25; Si54 2.45 13.13 11.31; O57 5.16 11.18 11.43; Si61 7.39 14.21 11.83; O78 3.47 13.09 12.63; Zr81 3.49 11.90 14.81; O85 6.17 13.53 12.69; O98 1.47 11.21 13.88; F111 5.17 12.86 14.96; F112 4.03 10.29 13.85; H113 5.57 12.00 11.74; F114 2.19 13.27 15.39; H115 4.38 13.46 12.53; F116 3.43 11.01 16.48; H117 6.20 13.38 13.65"}, "notes_on_the_results": {"doubts": ["At saddle 3 none of the step's own bonds is clearly forming or breaking: each is either well beyond a bond's length or little changed by the unstable mode, in which F116 moves most. So it's either a very loose saddle or that of another motion on the way, such as a group's turning. Values that rest on it are this path's, and a better path may lie lower."]}, "run_times": ["search for the lowest product with the learned potential PET-MAD and D3(BJ), 5 runs (113 to 117 atoms): 355 to 503 s each on 16 vCPUs (AMD EPYC).", "relaxations with the learned potential PET-MAD and D3(BJ) (115 atoms): 560 s on 8 vCPUs (AMD EPYC).", "search for the step's paths with the learned potential PET-MAD and D3(BJ), 2 runs (117 atoms): 6,880 to 8,996 s each on 16 vCPUs (AMD EPYC).", "starts for a second search with the learned potential PET-MAD and D3(BJ), 2 runs (117 atoms): 260 to 436 s each on 8 vCPUs (AMD EPYC).", "searches for saddles and their ends with a learned potential, and not DFT, 2 runs (117 atoms): 95 to 104 s each on one shared H100.", "single points on a second search's paths with the learned potential PET-MAD and D3(BJ), 2 runs (117 atoms): 212 to 316 s each on 4 vCPUs (AMD EPYC, Intel Xeon).", "first guesses at the step's saddles with the learned potential PET-MAD and D3(BJ) (117 atoms): 353 s on 16 vCPUs (AMD EPYC).", "relaxations with a learned potential, and not DFT (112 atoms): 26 s on one shared H100.", "checks of the proposed structures with the learned potential PET-MAD and D3(BJ) (117 atoms): 47 s on 8 vCPUs (AMD EPYC).", "search for adsorbed complexes with the learned potential PET-MAD and D3(BJ), 2 runs (117 atoms): 516 to 704 s each on 16 vCPUs (Intel Xeon).", "single points of a molecule or a capped cluster in HSE06-D3(BJ), ωB97M-V, r²SCAN+rVV10, in a triple-zeta basis, in PySCF, 7 runs (26 to 28 atoms): 239 to 395 s each on 16 vCPUs (AMD EPYC, Intel Xeon).", "single points of a molecule or a capped cluster in HSE06-D3(BJ), ωB97M-V, r²SCAN+rVV10, in a triple-zeta basis, in PySCF, 3 runs (2 to 23 atoms): 10 to 137 s each on 8 vCPUs (AMD EPYC)."]}